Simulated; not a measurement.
{"formula": "MnCoGa2", "space_group": "I4/mmm", "property": "altermagnetism and spin splitting", "method": {"name": "r²SCAN", "program": "dft", "known_error": "Its classing of a given order agreed with a second analysis for all 137 antiferromagnets in our tests, so it is as sure as the calculated order and structure."}, "notes": ["These values belong to the calculated collinear order, which may well not be the real one, and another order would have others.", "In the calculated order, spins are parallel out to 2.69 Å, and opposed in all of the Co–Mn pairs at 3.62 Å and in none of the Co–Co pairs at 3.80 Å. The real crystal's pattern can be another.", "The remaining notes are on the crystal's structure and ground state.", "r²SCAN puts the magnetic metals Cr, Fe and Co too low in energy beside many of their compounds, so one that has been made can seem unstable, most of all where that element is among its competing phases.", "r²SCAN can give a metal moments that are too large, or that the real one lacks, and can choose the wrong order."], "structure": {"cell": {"a": 3.804, "c": 7.232}, "sites": [["Mn", "2a", 0, 0, 0], ["Co", "2b", 0, 0, 0.5], ["Ga", "4d", 0, 0.5, 0.25]], "relaxed_in": "r²SCAN", "starting_structure": "a calculated one from the Open Quantum Materials Database"}, "values": {"is_altermagnet": false, "largest_spin_moment_within_a_sphere_μB": 3.5}, "ground_state": {"method": "r²SCAN", "program": "dft", "energy_above_hull_meV_per_atom": 50, "magnetic_order": "antiferromagnetic"}, "notes_on_the_results": {"notes": ["It isn't an altermagnet, since a translation takes one spin's atoms to the other's, which makes the two spins' bands the same at every k-point.", "The remaining notes are on the crystal's structure and ground state.", "The starting structure has space group Fm-3m with 4 atoms in the primitive cell.", "Against the structure on which the magnetic orders were first compared, the change to the lowest one's structure strains the crystal by up to 20.1%.", "The search for the ground state also went on from the structure and moments of another calculation of this crystal, which had ended lower than its usual starts, and whose times aren't counted here. That calculation began from its own structure, in space group I4/mmm, which may have been a measured one."]}}